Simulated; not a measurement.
{"title": "A matched pair for the selective deposition of Ru: RuO₄, with no inhibitor, on Ru(0001) and on InGaZnO₄", "precursor": "RuO₄ [ruthenium tetroxide]", "co-reactant": "H₂ [hydrogen]", "series": ["Selective deposition: each precursor, with no inhibitor, on two surfaces. The first is bare Ru(0001), and the second is amorphous InGaZnO₄ with 6.9 OH per nm²", "Selective deposition: RuO₄ [ruthenium tetroxide], with no inhibitor, on two surfaces. The first is bare Ru(0001), and the second is each member in turn"], "method": "Plane-wave PAW DFT, on periodic slabs. Learned potentials quenched any glass and proposed the poses and paths, and r²SCAN+rVV10 refined the lowest, so it gives the structures, bond lengths and charges. The other functionals' energies are single points on those structures, with hybrids only where the slab has a gap. A lower pose or path may exist, and only a few sorts of first reaction were searched.", "known_errors": "Such calculations failed our test of whether they predict a measured selectivity. A kinetic rule, which we fixed beforehand, turned their energies into a call of growth on one surface, on the other, or with no selectivity. It was right for 22 of 50 published cases (44%), where always saying “no selectivity” is right for 25. Of the 25 selective cases it got 6 and had 3 backwards, and it called 9 of the other 25 selective. Where all the functionals agreed it was right for 19 of 38. On 24 further cases it got 11, as does that same guess. This tests the slabs, the energies and that rule together, and says nothing of any one energy's accuracy. The simpler comparisons of rates that are given here weren't tested themselves, and neither they nor the methods' agreement should be read as a forecast of whether or where a film grows. Each surface is one small, ideal patch, which is taken to stay as it is. A rate is that of the most reactive site that was found, however scarce, so a face with few such sites can seem as reactive as one with many. Steps, grain boundaries, dirt, later reactions, the precursor's decomposition in the gas and the growth of nuclei are left out, so a ratio of first steps' rates isn't a film's selectivity. This method's transition states missed our check against measurements: r²SCAN+rVV10 put 18 of 19, mostly of small molecules on silicon and metals, lower against the gas than experiments do, and was off by 0.38 eV on average (76% of their mean size, or 3.7 decades in a rate at 250 °C), and rev-vdW-DF2 by 0.30 eV (59%). A second check judged r²SCAN+rVV10's mean errors by pass marks that we fixed beforehand. Its measurements are mostly of small molecules, and its desorptions mostly of weakly bound ones, near 200 K. The 55 free-energy barriers to desorption from metals were 22% off, mostly too high, which passes, but is no better than guessing one value for all (rev-vdW-DF2 was 30% off, mostly too low, and misses). Without Au and Ag r²SCAN+rVV10's error is 32%, which would miss. The 31 on bare oxides and graphite were 18% off, which passes (rev-vdW-DF2 was 29% off, and misses). The 20 prefactors of desorption were 1.5 decades off, mostly too high, which only just passes, but is no better than guessing one value for all. The 16 free-energy barriers to a first reaction on metals were 26% off, mostly too low, which misses (rev-vdW-DF2 was 26% off, mostly too low, and misses). The 14 free-energy barriers to a layer's decomposition on metals were 51% off, mostly too high, which misses, and is no better than guessing one value for all (rev-vdW-DF2 was 50% off, and misses). The worst was four times too high, in a perfect layer that left its fragments no free site, and 3 more layers gave no value. The 10 chances that a precursor reacts at a collision were 4.2 decades off, too high in 8, which misses, and is no better than guessing one value for all (rev-vdW-DF2 was 4.0 decades off, too high in 8, and misses). About half of those references are our estimates from the dose that saturates a face, whereas the calculation is for its best site. The 12 chances that H₂ or CH₄ reacts at a collision with a metal were 1.6 decades off, too high in 12, which passes (rev-vdW-DF2 was 1.0 decades off, too high in 10, and passes). The 43 full layers' densities were 27% off, which misses. On metals the outcome was right for 42 of 43 molecules that react on heating, and 18 of 27 that leave whole, which misses. Another 5 of its slowest cases hadn't ended. No rate was checked for a precursor of Mo, Ru or Hf, on a native oxide, or for any precursor on a layer. The InGaZnO₄ slab isn't in its lowest form. The values here count from the slab as it was prepared, unless they say otherwise.", "definitions": "Energies are electronic ones, in eV, with no zero-point term. A binding energy, a top and a reaction energy count from the surface and the molecule apart, and are negative where they lie lower. A reaction's top is its highest saddle, or what stands in for one, and its products may lie higher still. Its barrier is that top above the whole molecule's bound state, as it's given. No barrier was searched between that state and the gas or a path's start, so the desorption barrier is taken as the binding's size. A reaction's values are those of the site where its path was followed, and its product may lie lower at another. A table of the fastest reaction's rates takes each method's own fastest at each temperature. A star marks what is bound to the surface, and ·H a molecule or ligand that has taken up a hydrogen.", "rates": {"about": "Rates are by transition-state theory, from each named method's energies on r²SCAN+rVV10's structures, with a value for each temperature. The spread is the range of the methods' logarithms. rev-vdW-DF2 and optB88-vdW are close kin, so their agreement shows little. Gases are ideal, with their translation, rigid rotation, symmetry number and spin. Calculated vibrations are r²SCAN+rVV10's harmonic ones, of the whole molecule and of the surface's light atoms that it engages. A small imaginary one counts as real, and any under 50 cm⁻¹ is raised to that. Estimated vibrations come from a rule of ours, which turns a gas's rigid motions into soft vibrations and is fitted to calculated ones, so their prefactors are only typical ones. On 919 calculated states, most of them outside that fit, it misses the free energy's thermal part by 12% on average (about 13-fold in a rate at 280 °C), and by far more with bulky ligands, so it's shifted to match a like calculated state where there is one. Every site is taken to cover 0.2 nm², to match the calculated one, to ignore its neighbours and to trap each molecule that strikes it while it's empty. Desorption follows from that by detailed balance. “At once” marks a constant over kT/h, about 10¹³ s⁻¹, where this theory fails and no spread is given. A reaction's rate is how fast an unreacted site is converted for good, if that were its only reaction. A product can fall back until its by-product leaves, or until a further step uses it up, which is assumed to take a second. Only the time that a site spends unreacted is counted, so a rate can exceed that step's. An H atom that splits off an arriving molecule on a metal is assumed not to return. The rate includes the wait for a molecule, so it can't exceed the collisions, and methods that all reach that limit may still differ on the barrier. Tunnelling, other conformers and a weakly bound molecule's free gliding are left out, so the spread isn't the whole error. These are single steps on an ideal face, and not rates of growth.", "celsius": [150, 250, 350], "pressures_Pa": {"precursor": 10, "co-reactant": 100}}, "surfaces": {"Ru(0001)": {"is": "bare Ru(0001)", "work_function_eV": {"r²SCAN+rVV10": 5.15}}, "InGaZnO₄": {"is": "amorphous InGaZnO₄ with 6.9 OH per nm²", "note": "This is one patch of 1.2 nm² of one glass, whose sites differ from each other and from other patches'.", "slab's_band_edges_from_the_vacuum_eV": {"r²SCAN+rVV10": {"highest_filled": -5.87, "lowest_empty": -3.96}, "HSE06-D3(BJ)": {"highest_filled": -6.7, "lowest_empty": -3.64}}}}, "precursor_on_the_clean_surfaces": {"Ru(0001)": {"cell": "1.01 nm², 64 atoms before the gas, 3×3 k-points and 540 eV", "doubts": ["Some of these results are doubtful; see the notes after them."], "whole_molecule": {"held_by": "9 bonds between its O and the face's Ru and 1 bond between its Ru and the face's Ru", "shortest_distances_Å": {"its O to the face's Ru": 2.13, "its Ru to the face's Ru": 2.78}, "its_most_stretched_bond": "Ru–O, by 17%", "bader_charge_of_the_bound_molecule_e": -1.9, "binding_energy_eV": {"r²SCAN+rVV10": -4.76, "rev-vdW-DF2": -4.09, "optB88-vdW": -4.15, "spread": "0.67 eV (14%)"}, "vibrations": "calculated", "desorption": {"log10_prefactor_per_second_at_250_C": 16.8, "log10_rate_constant_per_second": {"r²SCAN+rVV10": [-39.2, -28.5, -21.2], "rev-vdW-DF2": [-31.1, -21.9, -15.7], "optB88-vdW": [-31.9, -22.5, -16.2], "spread": [8.1, 6.6, 5.5]}}}, "fastest_reaction_by_r²SCAN+rVV10_at_250_C": {"equation": "RuO₄ → RuO₃* + O*", "doubts": ["Some of these results are doubtful; see the notes after them."], "sort": "scission of its Ru–O bond", "lengths_at_its_top_Å": {"Ru–O, parting": 2.31}, "bader_charge_of_the_gas's_atoms_at_its_end_e": -2.4, "barrier_eV": "Its top lies below the bound state that is given.", "top_eV": {"r²SCAN+rVV10": -5.26, "rev-vdW-DF2": -4.54, "optB88-vdW": -4.56, "spread": "0.72 eV (14%)"}, "reaction_energy_eV": {"r²SCAN+rVV10": -5.64, "rev-vdW-DF2": -4.83, "optB88-vdW": -4.86, "spread": "0.81 eV (14%)"}, "vibrations": "calculated", "notes_on_the_results": {"doubts": ["One of its bonds parts where no saddle was located, so its saddle is that of another stage.", "Its reaction energy is that of a lower form of the product, to which no way was calculated."]}}, "log10_rate_of_the_fastest_reaction_per_site_per_second": {"r²SCAN+rVV10": [4.3, 4.3, 4.2], "rev-vdW-DF2": [4.3, 4.3, 4.2], "optB88-vdW": [4.3, 4.3, 4.2], "spread": [0.0, 0.0, 0.0]}, "notes_on_the_results": {"doubts": ["The search for poses also met a reacted state (RuO₄ → RuO₂* + O* + O*) at about -6.7 eV in r²SCAN+rVV10, below the bound molecule and every product on the surface that is given. No path to it is given, so the molecule may be held more firmly than these values and rates suggest.", "One of its paths starts from a minimum at about -5.3 eV in r²SCAN+rVV10, which lies below the bound molecule but wasn't counted as whole. A molecule that settles there is held more firmly, and may face higher barriers, than is given."]}}, "InGaZnO₄": {"cell": "1.16 nm², 105 atoms before the gas, 1×1 k-points and 540 eV", "doubts": ["Some of these results are doubtful; see the notes after them."], "whole_molecule": {"held_by": "1 bond between its Ru and the face's O and 1 hydrogen bond between its O and the face's H", "shortest_distances_Å": {"its Ru to the face's O": 2.38, "its O to the face's H": 1.82}, "bader_charge_of_the_bound_molecule_e": -0.14, "binding_energy_eV": {"r²SCAN+rVV10": -0.91, "rev-vdW-DF2": -0.64, "optB88-vdW": -0.82, "HSE06-D3(BJ)": -0.83, "spread": "0.27 eV (30%)"}, "vibrations": "calculated", "desorption": {"log10_prefactor_per_second_at_250_C": 16.9, "log10_rate_constant_per_second": {"r²SCAN+rVV10": [7.2, 9.1, 10.3], "rev-vdW-DF2": [10.5, 11.8, 12.6], "optB88-vdW": [8.3, 10.0, 11.1], "HSE06-D3(BJ)": [8.3, 9.9, 11.0], "spread": [3.3, 2.7, 2.3]}}}, "fastest_reaction_by_r²SCAN+rVV10_at_250_C": {"equation": "O–H* + RuO₄ → O–RuO₃(OH)* (one of its paths)", "doubts": ["Some of these results are doubtful; see the notes after them."], "sort": "addition of the face's O–H to its oxo ligand", "lengths_at_its_top_Å": {"O–H, parting": 1.19, "H–O, forming": 1.24, "Ru–O, forming": 2.04}, "bader_charge_of_the_gas's_atoms_at_its_end_e": -0.6, "barrier_eV": {"r²SCAN+rVV10": 1.6, "rev-vdW-DF2": 1.73, "optB88-vdW": 1.74, "HSE06-D3(BJ)": 2.12, "spread": "0.52 eV (32%)"}, "top_eV": {"r²SCAN+rVV10": 0.68, "rev-vdW-DF2": 1.1, "optB88-vdW": 0.92, "HSE06-D3(BJ)": 1.29, "spread": "0.61 eV (90%)"}, "reaction_energy_eV": {"r²SCAN+rVV10": -0.75, "rev-vdW-DF2": -0.38, "optB88-vdW": -0.55, "HSE06-D3(BJ)": -0.57, "spread": "0.37 eV (49%)"}, "vibrations": "calculated", "log10_prefactor_per_second_at_250_C": 12.9, "notes_on_the_results": {"doubts": ["In its product's settled form a further bond (Ru–O) is 42% longer than in the gas, and so has all but parted.", "Its reaction energy is that of a lower form of the product, to which no way was calculated."]}}, "log10_rate_of_the_fastest_reaction_per_site_per_second": {"r²SCAN+rVV10": [-7.6, -6.5, -7.3], "rev-vdW-DF2": [-12.6, -10.3, -10.2], "optB88-vdW": [-10.4, -8.6, -8.9], "HSE06-D3(BJ)": [-14.9, -12.1, -10.1], "spread": [7.3, 5.6, 2.9]}, "other_reactions": [{"equation": "O–H* + RuO₄ → O–RuO₃(OH)* (one of its paths)", "r²SCAN+rVV10": {"top_eV": 0.33, "reaction_energy_eV": -0.14}, "notes_on_the_results": {"doubts": ["At 250 °C its product mostly falls back."]}}], "notes_on_the_results": {"doubts": ["D3's coefficients for Ru switch near these structures, by a step of about 0.09 eV for each such atom, so HSE06-D3(BJ)'s values are less sure."]}}}, "co_reactant_on_the_clean_surface": {"Ru(0001)": {"cell": "1.01 nm², 64 atoms before the gas, 3×3 k-points and 510 eV", "doubts": ["Some of these results are doubtful; see the notes after them."], "whole_molecule": {"held_by": "2 bonds between its H and the face's Ru", "shortest_distances_Å": {"its H to the face's Ru": 1.7}, "its_most_stretched_bond": "H–H, by 28%", "bader_charge_of_the_bound_molecule_e": -0.07, "binding_energy_eV": {"r²SCAN+rVV10": -0.68, "rev-vdW-DF2": -0.51, "optB88-vdW": -0.43, "spread": "0.25 eV (37%)"}, "vibrations": "calculated", "desorption": {"log10_prefactor_per_second_at_250_C": 14.7, "log10_rate_constant_per_second": {"r²SCAN+rVV10": [7.1, 8.5, 9.5], "rev-vdW-DF2": [9.1, 10.2, 10.9], "optB88-vdW": [10.1, 11.0, 11.6], "spread": [3.0, 2.5, 2.1]}}}, "fastest_reaction_by_r²SCAN+rVV10_at_250_C": {"equation": "H₂ → H* + H*", "doubts": ["Some of these results are doubtful; see the notes after them."], "sort": "scission of its H–H bond", "lengths_at_its_top_Å": {"H–H, parting": 1.17}, "bader_charge_of_the_gas's_atoms_at_its_end_e": -0.56, "barrier_eV": {"r²SCAN+rVV10": 0.02, "rev-vdW-DF2": 0.03, "optB88-vdW": 0.04, "spread": "0.02 eV"}, "top_eV": {"r²SCAN+rVV10": -0.66, "rev-vdW-DF2": -0.48, "optB88-vdW": -0.38, "spread": "0.28 eV (42%)"}, "reaction_energy_eV": {"r²SCAN+rVV10": -1.38, "rev-vdW-DF2": -1.17, "optB88-vdW": -1.04, "spread": "0.34 eV (25%)"}, "vibrations": "calculated", "notes_on_the_results": {"doubts": ["By r²SCAN+rVV10 at 250 °C its H could return within a second, so its rate holds only if that H is carried off."]}}, "log10_rate_of_the_fastest_reaction_per_site_per_second": {"r²SCAN+rVV10": [6.3, 6.2, 6.2], "rev-vdW-DF2": [6.3, 6.2, 6.2], "optB88-vdW": [6.3, 6.2, 6.2], "spread": [0.0, 0.0, 0.0]}, "notes_on_the_results": {"doubts": ["The bound molecule has a bond far longer than in the gas (H–H, by 28%), so it's only loosely called whole."]}}}, "comparison": {"about": "These are calculated steps on ideal slabs, and no forecast of whether or where a film grows, even where the methods agree. A rule that we built on such steps called 22 of 50 published cases of selective deposition rightly (44%), where always saying “no selectivity” gets 25. What follows comes from the same states as the rates above. The precursor's uptake is how often an empty site gains it for at least a second. Where the bound molecule stays that long, every collision is assumed to count, less any that a calculated saddle before that state turns back. Otherwise it's the collisions times the chance of its likeliest reaction that leaves its central atom there. It has a range where a product can fall back or carry that atom off, or where the whole molecule, if it ignored its neighbours, would fill most sites but leaves within a second, as the further step that uses that state up takes a second or no time. Where r²SCAN+rVV10 has a by-product leave within that second, its calculated exit is the further step, and gives no range.", "log10_of_the_precursor's_uptake_on_Ru(0001)_over_that_on_InGaZnO₄": {"r²SCAN+rVV10": ["7.8 to 11.9", "7.1 to 10.8", "6.5 to 11.5"], "rev-vdW-DF2": ["10.2 to 16.9", "9.1 to 14.6", "8.2 to 14.5"], "optB88-vdW": ["8.4 to 14.7", "7.6 to 12.9", "7.0 to 13.1"], "spread": [5.0, 3.8, 3.0]}, "at_250_C": "By r²SCAN+rVV10, on Ru(0001) the precursor binds by 4.8 eV and stays, and is assumed to be taken up at every collision, which is an upper limit, as any barrier on its way in is left out. On InGaZnO₄ the precursor is taken up by reacting (O–H* + RuO₄ → O–RuO₃(OH)* (one of its paths)), at about 10^-7 s⁻¹, or at about 10^-3 s⁻¹ if the product of another path (O–H* + RuO₄ → O–RuO₃(OH)* (one of its paths)), which can fall back, is used up at once. Its calculated uptake is at least tenfold faster on Ru(0001) by all 3 methods."}}